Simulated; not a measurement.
{"formula": "KGa3Cl8", "space_group": "C2/m", "property": "relaxed structure and formation energy", "method": {"name": "r²SCAN+rVV10", "program": "dft"}, "notes": ["The hull is built from a list of measured and predicted phases of these elements, in the same method. Most of those were relaxed by a learned potential and then loosely by DFT, which in a few left the potential's cell as it was.", "A label such as Ga1 counts that element's sites, in the structure's order.", "The formation energy is relative to bcc K, α-Ga and Cl₂ molecules.", "Our list of phases has no other structure of this formula, so none was compared.", "The gap of a halide in r²SCAN+rVV10 is typically 25 to 35% too narrow, by our tests."], "caution": "Some of these results are doubtful; see the notes after them.", "values": {"formation_energy_eV_per_atom": -1.478, "energy_above_hull_meV_per_atom": 45, "cohesive_energy_eV_per_atom": 3.19, "band_gap_eV": 4.31, "gap_is_direct": false, "least_direct_gap_eV": 4.38, "density_g_per_cm3": 2.53, "volume_Å3_per_atom": 29.05, "magnetic_order": "none", "dimensions_of_bonding": 3, "is_polar": false, "nearest_neighbours_Å": {"Ga–Cl": 2.17, "K–Cl": 3.16}, "neighbours": {"K": "6 Cl (4 at 3.16 and 2 at 3.23 Å)", "Ga1": "6 Cl (4 at 3.05 and 2 at 3.07 Å)", "Ga2": "4 Cl (1 at 2.17, 1 at 2.18 and 2 at 2.19 Å) [GaCl₄ tetrahedron, angles 107 to 118°]", "Cl1": "2 Ga at 2.17 and 3.07 Å (131° apart)", "Cl2": "1 Ga at 2.18 Å and 1 K at 3.23 Å", "Cl3": "2 Ga at 2.19 and 3.05 Å and 1 K at 3.16 Å"}, "lowest_mixture_of_other_formulas": [{"formula": "GaCl2", "space_group": "C2/m", "share_of_atoms": 0.5, "formation_energy_eV_per_atom": -1.258, "structure_is_by_analogy": true}, {"formula": "KGaCl4", "space_group": "P2_1/c", "share_of_atoms": 0.5, "formation_energy_eV_per_atom": -1.789, "structure_is_from": "the Materials Project"}], "energy_above_that_mixture_meV_per_atom": 45}, "structure": {"cell": {"a": 9.857, "b": 7.133, "c": 9.919, "beta": 91.59}, "sites": [["K", "2a", 0, 0, 0], ["Ga", "2c", 0, 0, 0.5], ["Ga", "4i", 0.4263, 0, 0.7437], ["Cl", "4i", 0.3078, 0, 0.5556], ["Cl", "4i", 0.3187, 0, 0.9328], ["Cl", "8j", 0.0556, 0.2497, 0.7448]], "relaxed_in": "r²SCAN+rVV10", "before_relaxation": {"source": "a calculated one from the Alexandria database", "space_group": "C2/m", "cell": {"a": 11.013, "b": 7.487, "c": 10.023, "beta": 91.66}, "sites": [["K", "2a", 0, 0, 0], ["Ga", "2c", 0, 0, 0.5], ["Ga", "4i", 0.3858, 0, 0.743], ["Cl", "4i", 0.2719, 0, 0.5602], ["Cl", "4i", 0.2896, 0, 0.9313], ["Cl", "8j", 0.0048, 0.2597, 0.7408]]}}, "notes_on_the_results": {"notes": ["DFT reaches this structure both by itself and after a learned potential has taken the relaxation's first steps. No distortion of lower symmetry was looked for, except any that an order of spins or orbitals brings, so the crystal may be unstable against one.", "The crystal's relaxation moved far from the starting structure.", "Through its 6 Cl, Ga1 shares corners with 6 Ga (Ga–Cl–Ga 112 to 131°). Through its 4 Cl, Ga2 shares corners with 3 Ga (Ga–Cl–Ga 112 to 131°). That count leaves out K.", "The GaCl₂ in the mixture lies 30 meV per atom below a measured form, which is in space group Pnna (COD 2107309).", "No moments survive from a start with parallel spins.", "The band gap is indirect, from a point near k = (0.28, 0.37, 0.17) to a point near k = (0.32, 0, −0.02). The least direct gap lies at a point near k = (0.33, 0, 0.11). Here k is in the reciprocal axes of the conventional cell."], "on_the_method": {"known_error": "On compounds with a large volume per atom in our tests, it missed measured formation enthalpies by 0.06 eV per atom and volumes by 1.7% on average. Its competing phases and elements may have used any of our builds. Put on one zero, their energies agreed within 0.13 meV per atom in nine of ten, but about one magnetic run in fifty ended in another state."}}, "run_times": {"relaxation_and_ground_state": ["The learned potential PET-MAD, first guess at the structure, which DFT may not use (12 atoms): 13 s on 4 vCPUs (AMD EPYC).", "r²SCAN+rVV10 single point, 2 runs (12 atoms, spin-polarised): 11 s (24 k-points) and 21 s (30 k-points) on 4 vCPUs.", "r²SCAN+rVV10 relaxation, 3 runs (12 atoms): from 5 s (18 k-points, 6 steps) to 11 s (30 k-points, 8 steps) on 16 vCPUs (AMD EPYC), summing to 22 s.", "r²SCAN+rVV10 relaxation (12 atoms, 18 k-points, 5 steps): 22 s on 4 vCPUs (Intel Xeon).", "r²SCAN+rVV10 single point with band energies, 2 runs (12 atoms, 30 k-points): 5 s (bands at 26 k-points) and 10 s (bands at 73 k-points) on 16 vCPUs.", "Together these used 14 vCPU-minutes."]}}